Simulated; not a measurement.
{"formula": "Rb3Y2NpTe6", "space_group": "C2/m", "property": "band gap", "method": {"name": "HSE06, without phonons or spin–orbit coupling", "program": "dft", "known_error": "We have no test on such magnets, and in our tests on four magnetic dioxides of actinides HSE06 missed the measured gap by 0.3 eV on average."}, "notes": ["The least direct gap is taken within one spin.", "Spin–orbit coupling, which is left out, splits a partly filled f shell, and may change this gap markedly.", "Coordinates of k are in the reciprocal axes of the conventional cell.", "The remaining notes are on the crystal's structure and ground state.", "A partly filled 5f shell has several states in r²SCAN, and a calculation can end in one that is up to 0.1 eV per atom above the lowest, with another gap and another ranking of the magnetic orders.", "The ground state's moments on neptunium are the spins alone, without the orbital moments that spin–orbit coupling brings. The real moments on neptunium, and their order, may be quite different, or they may vanish.", "r²SCAN+rVV10 can choose the wrong magnetic order, or give one to a crystal that really has none."], "caution": "The crystal's structure or ground state is in some doubt; see the notes after the results.", "structure": {"cell": {"a": 7.859, "b": 13.571, "c": 8.826, "beta": 107.15}, "sites": [["Rb", "2a", 0, 0, 0], ["Rb", "4g", 0, 0.3352, 0], ["Y", "4h", 0, 0.1667, 0.5], ["Np", "2d", 0, 0.5, 0.5], ["Te", "4i", 0.2277, 0, 0.7028], ["Te", "8j", 0.2383, 0.3305, 0.7039]], "relaxed_in": "r²SCAN+rVV10", "starting_structure": "a calculated one from the Alexandria database"}, "values": {"band_gap_eV": 1.67, "gap_type": "indirect", "valence_top_at": "Γ", "conduction_bottom_at": "zone-boundary point k = (0, 1, 0)", "least_direct_gap_eV": 2.23, "least_direct_gap_at": "zone-boundary point k = (0.5, 0.5, −0.5)", "band_gap_with_spin_orbit_eV": null}, "ground_state": {"method": "r²SCAN+rVV10", "program": "dft", "energy_above_hull_meV_per_atom": 2, "band_gap_eV": 1.06, "band_gap_with_spin_orbit_eV": 0.83, "magnetic_order": "ferromagnetic", "kind_of_order_is_decided_in_this_method": false}, "notes_on_the_results": {"notes": ["Both edges belong to the majority spin.", "HSE06 with spin–orbit coupling isn't set up here for magnets. The change that the coupling makes in r²SCAN+rVV10 would leave a gap of 1.43 eV, but what it does to this partly filled shell there needn't hold in HSE06.", "The remaining notes are on the crystal's structure and ground state.", "The magnetic order is undecided, since the lowest states are too close to rank with confidence.", "The gap depends on the order: in r²SCAN+rVV10 and on the same k-points, another state, with opposed spins and no net moment, has a gap that is 0.10 eV wider.", "The magnetic order is in doubt, since the runs that ranked the orders may have filled the orbitals differently."]}, "run_times": {"this_property": ["HSE06 single point with band energies (12 atoms, 3×3×3 k-mesh, bands at 6 k-points, spin-polarised): 8.5 min on 16 vCPUs (Intel Xeon).", "HSE06 single point with band energies (12 atoms, 3×3×3 k-mesh, bands at 6 k-points, spin-polarised): 10 min on 32 vCPUs (Intel Xeon).", "PBEsol+U single point, 2 runs (12 atoms, 8 k-points, spin-polarised): 25 s to 7.0 min each on 4 vCPUs (Intel Xeon).", "PBEsol+U search for the lowest filling of the orbitals (12 atoms, 8 k-points, spin-polarised, light settings): 2.2 min on 4 vCPUs (Intel Xeon).", "Together these used 8.4 vCPU-hours."]}}